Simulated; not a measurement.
{"fragment": "Hf(CH3O)", "formula": "HfCH3O", "face": "HfN(100)", "about": "Part of a network of reactions for the thermal atomic layer deposition of HfN on itself. The slab was cut from the crystal at rev-vdW-DF2's lattice (a = 4.529 Å), and is 6.9 Å thick, with its lowest 50% of atoms held and Hf and N outermost. In rev-vdW-DF2 it had the lowest surface energy of 6 endings with the film's own formula, of 6 low-index faces that aren't polar, each in its smallest cell. In rev-vdW-DF2's tests of this slab with Cl, CO and an adatom, a finer k-mesh than the energies' moved an energy of adsorption by up to 0.02 eV (1.1%), a wider cell (where the site was the same) by 0.01 eV (0.6%), and more held layers by 0.07 eV (3.0%), where the percentages are of those energies' mean size. Its low work function can bring the program's warning of density in the vacuum, but 7.5 Å more vacuum moved the energies of NH₃, NH₂ and Br by at most 0.001 eV (0.1% of their binding). Vibrations are taken on a rigid slab, so by the reduced mass the stretch of a bond to one of its N, other than H's, can be a quarter or more too low.", "method": "Plane-wave PAW DFT. rev-vdW-DF2 made the structures and vibrations, from starts that learned potentials proposed, and r²SCAN+rVV10, optB88-vdW and RPBE are single points on those structures. optB88-vdW is close kin to rev-vdW-DF2, so their agreement shows little, and RPBE has no dispersion, so it binds large fragments too weakly. A star marks what is adsorbed. Each fragment is alone in its cell on a clean face, where a film that grows is crowded and rough. Energies are electronic, with no zero-point energy unless they say so. The slab is Hf40N40, with its lowest 40 atoms held, in a cell of 1.03 nm² by 25 Å, with a dipole correction. Its k-mesh is 2×2 shifted for structures and 3×3 for energies, which are extrapolated from a Gaussian smearing of 0.2 eV. Each energy had a search for lower electronic states. rev-vdW-DF2's also tested for a magnet, and the other methods have spin only where it found one. Free molecules and solids were relaxed in rev-vdW-DF2 too, in cells and meshes of their own, and each method has one cutoff for them and the slab. Atoms count as bonded within 1.22 times the sum of their covalent radii plus 0.1 Å, and hollows of different stacking aren't told apart. Wavenumbers are with the slab held still, so by the reduced mass the stretch of a bond to one of its atoms is too low, by up to about half where that atom is much the lighter.", "search": "The learned potential PET-MAD relaxed 112 starts, which were made by docking it at random sites. It then tried 64 changes to the lowest. Another learned potential relaxed 144 more starts. DFT relaxed 4 of the proposed structures.", "known_errors": ["Against 9 binding energies of H, O and small molecules on Ru, Rh and Ir, derived from measurements, the mean absolute error was 0.33 eV (29% of the mean size) in rev-vdW-DF2, 0.49 (43%) in r²SCAN+rVV10, 0.33 (29%) in optB88-vdW and 0.29 (25%) in RPBE. In rev-vdW-DF2, all of them were too strong. RPBE's error is mostly that of NH₃ and two alkanes, which it binds too weakly or not at all. In rev-vdW-DF2, 7 differences between them of over 0.2 eV (0.61 on average) were 25% off, and 100% had the right sign. So rev-vdW-DF2 missed our pass mark (0.2 eV and 25%, with differences under 50% off and 85% right in sign). Trends between faces are barely tested. No measured case had a halogen, a precursor or a large ligand, or was on Mo or a compound.", "In all 26 whole reactions that were checked against tabulated enthalpies (of metal halides, carbonyls and RuO₄), all four methods put the way from the gaseous precursor to the film too far uphill, by a mean 1.6 to 1.9 eV a molecule (47% to 57% of the mean size). Their spread doesn't show this error, and how it's shared among the steps is unknown.", "A random 75 early fragments were searched again, about three times as hard and from another seed. In rev-vdW-DF2 that found a state over 0.1 eV lower (3% of a mean formation energy) in 6 of them, by at most 0.8 eV. The larger ones among them had had about 50 to 65 starts on PET-MAD, where later ones have 112."], "formation_energy_eV": {"reaction": "Hf(solid) + CH4(g) + H2O(g) → Hf(CH3O)* + 1.5 H2(g)", "rev-vdW-DF2": 0.72, "r²SCAN+rVV10": 0.61, "optB88-vdW": 0.48, "RPBE": 1.57, "range": "1.09 eV, 129% of their mean size (0.24 eV without RPBE)", "signs": "agree"}, "in_rev-vdW-DF2": {"bonded": "Hf to 4 Hf and 1 N; O to 1 Hf", "bonds_to_the_slab_Å": {"Hf1–N(s)": [2.07], "Hf1–Hf(s)": [3.07, 3.1, 3.13, 3.14], "O6–Hf(s)": [2.24]}, "own_bonds_Å": {"C2–H3": 1.1, "C2–H4": 1.1, "C2–H5": 1.1, "Hf1–O6": 2.06, "C2–O6": 1.43}, "bader_charge_e": -0.02, "bader_charges_e": {"Hf1": 0.71, "C2": 0.48, "H3": 0.01, "H4": -0.0, "H5": 0.0, "O6": -1.23}, "work_function_eV": {"clean": 2.87, "with_it": 2.8}, "d_band_centre_of_the_bonded_atoms_when_clean_eV": 1.44, "moment_of_the_cell_μB": 0.78, "largest_move_of_a_slab_atom_Å": 0.11, "wavenumbers_cm-1": "63 64 72 119 141 149 185 270 394 1001 1118 1137 1408 1433 1438 2887 2955 2976", "poses_and_their_eV_above_it_on_the_structures_mesh": [["Hf to 4 Hf and 1 N; O to 1 Hf", 0.0], ["Hf to 4 Hf and 1 N", 0.14]], "structure_Å": "Hf1 0.00 0.00 2.03; C2 -0.69 -2.99 3.06; H3 -1.58 -3.64 2.97; H4 0.21 -3.56 2.80; H5 -0.61 -2.66 4.11; O6 -0.84 -1.87 2.19; Hf(s) 1.08 2.10 -0.05; Hf(s) 2.12 -1.00 -0.05; Hf(s) -2.03 1.08 -0.05; Hf(s) -1.01 -2.03 -0.04; N(s) 0.04 0.03 -0.04"}, "run_times": ["a search for a fragment's poses with the learned potential PET-MAD (86 atoms): 403 s on 16 vCPUs (Intel Xeon).", "relaxations with a learned potential, and not DFT (86 atoms): 25 s on one shared H100.", "rev-vdW-DF2 relaxation of a slab, 5 runs (80 to 86 atoms): 41 to 697 s each on 16 vCPUs (AMD EPYC).", "rev-vdW-DF2 single point on a slab, with a search for lower electronic states, 3 runs (80 to 86 atoms): 50 to 1,007 s each on 16 vCPUs (AMD EPYC, Intel Xeon).", "r²SCAN+rVV10 single point on a slab, with a search for lower electronic states, 2 runs (80 to 86 atoms): 185 to 1,029 s each on 16 vCPUs (AMD EPYC).", "optB88-vdW single point on a slab, with a search for lower electronic states, 2 runs (80 to 86 atoms): 68 to 509 s each on 16 vCPUs (AMD EPYC).", "RPBE single point on a slab, with a search for lower electronic states, 2 runs (80 to 86 atoms): 60 to 583 s each on 16 vCPUs (AMD EPYC, Intel Xeon).", "rev-vdW-DF2 force constants of an adsorbate by finite differences in the DFT code (86 atoms): 1,245 s on 16 vCPUs (AMD EPYC)."]}